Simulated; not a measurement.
{"formula": "Pt6Al2B", "space_group": "Fm-3m", "property": "plasma frequency and Fermi velocity", "method": {"name": "r²SCAN", "program": "The DFT code and BoltzTraP2 26.3.1", "known_error": "In our tests on 28 metals, its plasma frequencies missed the measured ones by 13% in the median and were mostly too high, most of all in the magnets Fe and FeSn, at 1.7 and 2.6 times the measured."}, "notes": ["BoltzTraP2 interpolated the bands from 72 irreducible k-points. The sums over the Fermi surface are at 300 K, without spin–orbit coupling. The plasma frequency is Drude's, unscreened. All electrons are taken to have one mean free path λ, which isn't calculated. Correlations that make electrons heavier are left out."], "values": {"plasma_frequency_eV": 3.52, "rms_fermi_velocity_1e5_m_per_s": 3.71, "resistivity_times_mean_free_path_1e-16_ohm_m2": 18.2}, "structure": {"cell": {"a": 8.032}, "sites": [["Pt", "24e", 0.2563, 0, 0], ["Al", "8c", 0.25, 0.25, 0.25], ["B", "4a", 0, 0, 0]], "relaxed_in": "r²SCAN", "starting_structure": "a calculated one from the Alexandria database"}, "ground_state": {"method": "r²SCAN", "program": "dft", "energy_above_hull_meV_per_atom": 109, "magnetic_order": "none"}, "notes_on_the_results": {"notes": ["On their own k-mesh, these sums have 0.50 states per eV and atom at the Fermi level."]}, "run_times": {"this_property": ["r²SCAN single point with band energies, 2 runs (9 atoms, 7×7×7 k-mesh): 8 s (bands at 29 k-points) and 13 s (bands at 72 k-points) on 4 vCPUs (Intel Xeon).", "r²SCAN single point with band energies (9 atoms, 7×7×7 k-mesh, bands at 320 k-points): 6 s on 16 vCPUs (AMD EPYC).", "BoltzTraP2, band interpolation and Boltzmann transport, 2 runs (9 atoms, 4 bands): 4 s (29 irreducible k-points) and 5 s (72 irreducible k-points) on 4 vCPUs (AMD EPYC).", "Together these used 3.6 vCPU-minutes."]}}